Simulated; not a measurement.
{"formula": "K2Mn2Br7", "space_group": "P-1", "property": "electric field gradients and quadrupole couplings", "method": {"name": "r²SCAN+U+rVV10 (U = 1.7 eV on Mn)", "program": "dft", "known_error": "In our tests on 74 crystals, none a known magnet or with a U, 83 quadrupole couplings lay typically 10% from the measured ones, but small ones can be far off, and in four salts with nearly degenerate d orbitals Fe's Mössbauer splittings were mostly 1.6 to 3 times too large."}, "notes": ["The gradients are for atoms at rest. Vzz is the tensor's principal value of largest size. A coupling is the size of eQVzz/h, for the isotope's tabulated quadrupole moment Q (Stone, IAEA, INDC(NDS)-0833, 2021). A site's number counts its element's sites in the structure's order.", "The gradients are those of the magnetic state, whose order, uneven filling of the orbitals or slight distortion can give a site a gradient or an asymmetry that the structure's symmetry forbids. Where it makes a site's atoms differ, the largest is given. An NQR line leaves out the hyperfine field of that order, which would split it.", "The remaining notes are on the crystal's structure and ground state.", "In our tests on five chlorides and bromides, the gap in r²SCAN with a U was up to 1.5 eV too narrow.", "r²SCAN+U+rVV10 can choose the wrong magnetic order, or give one to a crystal that really has none."], "caution": "Some of these results are doubtful; see the notes after them.", "values": {"sites": {"K": {"Vzz_1e21_V_per_m2": 1.48, "asymmetry": 0.95, "isotope": "39K", "quadrupole_coupling_size_MHz": 2.15, "highest_NQR_line_MHz": 1.23}, "Mn": {"Vzz_1e21_V_per_m2": -4.65, "asymmetry": 0.91, "isotope": "55Mn", "quadrupole_coupling_size_MHz": 37.1, "highest_NQR_line_MHz": 9.96}, "Br1": {"Vzz_1e21_V_per_m2": 47.8, "asymmetry": 0.16, "Vzz_axis": "towards a neighbouring Mn", "isotope": "79Br", "quadrupole_coupling_size_MHz": 357, "highest_NQR_line_MHz": 179}, "Br2": {"Vzz_1e21_V_per_m2": -18.3, "asymmetry": 0.65, "Vzz_axis": "at 89° to its shortest bond (to Mn)", "isotope": "79Br", "quadrupole_coupling_size_MHz": 136, "highest_NQR_line_MHz": 72.8}, "Br3": {"Vzz_1e21_V_per_m2": 22.2, "asymmetry": 0.19, "Vzz_axis": "towards a neighbouring Mn", "isotope": "79Br", "quadrupole_coupling_size_MHz": 166, "highest_NQR_line_MHz": 83.6}, "Br4": {"Vzz_1e21_V_per_m2": 23.8, "asymmetry": 0.34, "Vzz_axis": "towards a neighbouring Mn", "isotope": "79Br", "quadrupole_coupling_size_MHz": 178, "highest_NQR_line_MHz": 90.5}}}, "structure": {"cell": {"a": 5.97, "b": 7.669, "c": 8.353, "alpha": 69.62, "beta": 89.08, "gamma": 88.39}, "sites": [["K", "2i", 0.2199, 0.5328, 0.2404], ["Mn", "2i", 0.1572, 0.9967, 0.7001], ["Br", "1a", 0, 0, 0], ["Br", "2i", 0.2528, 0.0105, 0.3895], ["Br", "2i", 0.2726, 0.6659, 0.8348], ["Br", "2i", 0.2758, 0.3189, 0.644]], "relaxed_in": "r²SCAN+U+rVV10 (U = 1.7 eV on Mn)", "starting_structure": "a calculated one from the Alexandria database"}, "ground_state": {"method": "r²SCAN+U+rVV10", "program": "dft", "energy_above_hull_meV_per_atom": 92, "magnetic_order": "antiferromagnetic"}, "notes_on_the_results": {"notes": ["By Löwdin's projections, Br1's p orbital along the axis of Vzz holds 1.60 electrons, and the two across it 1.96 each on average; Br3's p orbital along the axis of Vzz holds 1.75 electrons, and the two across it 1.94 each on average; Br4's p orbital along the axis of Vzz holds 1.73 electrons, and the two across it 1.94 each on average. These counts move charge from anions to cations, so they compare only between sites with like neighbours, and to about 0.03 electron. In our tests such counts followed large changes of a gradient, but not always those of about 10%.", "Where the asymmetry is near 1, Vzz's sign and axis say little.", "The remaining notes are on the crystal's structure and ground state.", "The crystal's relaxation began in space group C2/m with 11 atoms in the primitive cell, and didn't keep that symmetry.", "The electrons with a U may settle in several states, and this is the lowest that a search found in this cell."]}, "run_times": {"this_property": ["r²SCAN+U+rVV10 single point with electric field gradients (22 atoms, 60 k-points, spin-polarised): 4.2 min on 16 vCPUs (Intel Xeon).", "r²SCAN+U+rVV10 single point (22 atoms, 60 k-points, spin-polarised): 3.2 min on 16 vCPUs (Intel Xeon).", "Together these used 2.0 vCPU-hours."]}}